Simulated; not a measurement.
{"formula": "Sc3HfZr4N8", "space_group": "R-3m", "property": "Bader charges", "method": {"name": "r²SCAN, with Bader's analysis of the density", "program": "our DFT code", "known_error": "In our tests on over 100 crystals, our DFT code's and VASP's mean charges of an element differed by 0.01 e in the median, and by about 0.3 e at most, in perchlorates, where our DFT code's match a calculation with all the electrons."}, "notes": ["A Bader charge is not an oxidation state: in a salt it's usually smaller, and in an alloy it also counts how the atoms share the space.", "Our own script averages the atoms' charges, and gives any maximum of the density on a bond between two like atoms of a non-metal or metalloid to those atoms.", "Electrons between the atoms, as in an electride, count as an atom's unless the density has a maximum there.", "The values leave out spin–orbit coupling."], "structure": {"cell": {"a": 6.42, "c": 15.769}, "sites": [["Sc", "9d", 0.5, 0, 0.5], ["Hf", "3b", 0, 0, 0.5], ["Zr", "3a", 0, 0, 0], ["Zr", "9e", 0.5, 0, 0], ["N", "6c", 0, 0, 0.2498], ["N", "18h", 0.1655, 0.8345, 0.5818]], "relaxed_in": "r²SCAN", "starting_structure": "a calculated one from the Alexandria database"}, "values": {"mean_charges_e": {"Sc": 1.79, "Hf": 2.17, "Zr": 2.03, "N": -1.96}, "mean_basin_volumes_Å3": {"Sc": 8.8, "Hf": 10.9, "Zr": 11.3, "N": 13.1}}, "ground_state": {"method": "r²SCAN", "program": "our DFT code", "energy_above_hull_meV_per_atom": 10, "magnetic_order": "none"}, "run_times": {"this_property": ["Our DFT code, r²SCAN single point with Bader charges (16 atoms, 11×11×11 k-mesh): 19 s on 16 vCPUs (AMD EPYC)."]}}